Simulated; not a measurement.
{"formula": "La4Sb3As", "space_group": "Cmmm", "property": "electric field gradients and quadrupole couplings", "method": {"name": "r²SCAN+rVV10", "program": "dft", "known_error": "In our tests on 74 crystals, 83 quadrupole couplings of various elements lay typically 10% from the measured ones, and within 25% four times in five, though small ones can be far off."}, "notes": ["The gradients are for atoms at rest. Vzz is the tensor's principal value of largest size. A coupling is the size of eQVzz/h, for the isotope's tabulated quadrupole moment Q (Stone, IAEA, INDC(NDS)-0833, 2021). A site's number counts its element's sites in the structure's order.", "Spin–orbit coupling is left out, which can move the gradients at and beside Sb. In our tests it moved some heavy elements' by next to nothing, and Bi's in Bi₂Se₃ by over half."], "caution": "The crystal's structure or ground state is in some doubt; see the notes after the results.", "values": {"sites": {"La1": {"Vzz_1e21_V_per_m2": -0.86, "asymmetry": 0.36, "isotope": "139La", "quadrupole_coupling_size_MHz": 4.29, "highest_NQR_line_MHz": 0.907}, "La2": {"Vzz_1e21_V_per_m2": 0.87, "asymmetry": 0.03, "isotope": "139La", "quadrupole_coupling_size_MHz": 4.35, "highest_NQR_line_MHz": 0.932}, "Sb1": {"Vzz_1e21_V_per_m2": 0.6, "asymmetry": 0.01, "isotope": "121Sb", "quadrupole_coupling_size_MHz": 7.85, "highest_NQR_line_MHz": 2.36}, "Sb2": {"Vzz_1e21_V_per_m2": -0.54, "asymmetry": 0.5, "isotope": "121Sb", "quadrupole_coupling_size_MHz": 7.14, "highest_NQR_line_MHz": 2.05}, "As": {"Vzz_1e21_V_per_m2": -0.43, "asymmetry": 0.27, "Vzz_axis": "along a", "isotope": "75As", "quadrupole_coupling_size_MHz": 3.25, "highest_NQR_line_MHz": 1.64}}}, "structure": {"cell": {"a": 9.124, "b": 12.891, "c": 4.552}, "sites": [["La", "4g", 0.2402, 0, 0], ["La", "4j", 0, 0.2449, 0.5], ["Sb", "2c", 0.5, 0, 0.5], ["Sb", "4e", 0.25, 0.25, 0], ["As", "2d", 0, 0, 0.5]], "relaxed_in": "r²SCAN+rVV10", "starting_structure": "a calculated one from the Alexandria database"}, "ground_state": {"method": "r²SCAN+rVV10", "program": "dft", "energy_above_hull_meV_per_atom": 20, "magnetic_order": "none"}, "notes_on_the_results": {"notes": ["By Löwdin's projections, As's p orbital along the axis of Vzz holds 1.34 electrons, and the two across it 1.34 each on average. These counts move charge from anions to cations, so they compare only between sites with like neighbours, and to about 0.03 electron. In our tests an imbalance of under 0.2 electron followed the gradient poorly.", "At La1, La2, Sb1 and Sb2, a coarser mesh of k-points may change the gradient by up to a quarter, or by 0.04 × 10²¹ V/m² where it is small.", "The remaining notes are on the crystal's structure and ground state.", "The ground state's bands, in r²SCAN+rVV10, touch or overlap only slightly, and that functional can close a real gap."]}, "run_times": {"this_property": ["r²SCAN+rVV10 single point with electric field gradients, 2 runs (8 atoms): 17 s (686 k-points) and 28 s (1,458 k-points) on 16 vCPUs (AMD EPYC).", "r²SCAN+rVV10 single point (8 atoms, 336 k-points): 19 s on 16 vCPUs (AMD EPYC).", "Together these used 17 vCPU-minutes."]}}